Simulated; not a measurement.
{"series": "Ions by the loss of Cp from MoCp2Brₙ, in the gas", "what_changes": "the number of Br ligands, n", "about": "These values are gathered from the members' own records, and the series may have further members that aren't given here. A pair of members is compared in the methods that have both. The methods disagree on it if two put it in opposite orders, each by more than any stated margin, and it's otherwise too close to tell if one is within that margin. Signs are counted likewise. A percentage is null where the mean size is within the margin. Agreement between methods doesn't show that they're right.", "quantities": [{"quantity": "the threshold at 0 K of dissociative attachment, with the electron on what is lost, in eV", "methods_and_checks": ["A threshold is the least energy that an electron has to bring for the parts at rest, with no barrier or resonance calculated, and a negative one means that the step gives out energy. Single points in PySCF, in a triple-zeta basis with diffuse functions (quadruple zeta for CCSD(T)), on ωB97X-D3(BJ) structures, with a shared spin–orbit shift and, unless the value is vertical, zero-point energy. A member may never have been made. Each ion has the lowest form that any start reached. Other isomers weren't searched for, and may lie lower. Thresholds of attachment aren't checked against measurements."], "members": [{"member": "e⁻ + MoCp2 → MoCp + Cp⁻", "ωB97M-V": 3.65, "PBE0-D3(BJ)": 3.58, "r²SCAN-D4": 3.45, "B2GP-PLYP-D3(BJ)": 3.86}, {"member": "e⁻ + MoCp2Br → MoCpBr + Cp⁻", "ωB97M-V": 1.91, "PBE0-D3(BJ)": 1.84, "r²SCAN-D4": 1.8, "B2GP-PLYP-D3(BJ)": 2.1}, {"member": "e⁻ + MoCp2Br2 → MoCpBr2 + Cp⁻", "ωB97M-V": 0.89, "PBE0-D3(BJ)": 0.82, "r²SCAN-D4": 0.7, "B2GP-PLYP-D3(BJ)": 1.42}], "agreement": {"margin": 0.05, "all methods": {"on_each_member's_sign": {"agree": 3, "disagree": 0}, "on_each_pair's_order": {"agree": 3, "disagree": 0}}, "PBE0-D3(BJ) against ωB97M-V": {"on_each_member's_sign": {"agree": 3, "disagree": 0}, "on_each_pair's_order": {"agree": 3, "disagree": 0}, "mean_difference": -0.07, "mean_absolute_difference_as_percent_of_the_mean_size": 3.3, "mean_absolute_difference_in_changes_between_members_as_percent_of_their_mean_size": 0.0}, "r²SCAN-D4 against ωB97M-V": {"on_each_member's_sign": {"agree": 3, "disagree": 0}, "on_each_pair's_order": {"agree": 3, "disagree": 0}, "mean_difference": -0.167, "mean_absolute_difference_as_percent_of_the_mean_size": 7.8, "mean_absolute_difference_in_changes_between_members_as_percent_of_their_mean_size": 3.3}, "B2GP-PLYP-D3(BJ) against ωB97M-V": {"on_each_member's_sign": {"agree": 3, "disagree": 0}, "on_each_pair's_order": {"agree": 3, "disagree": 0}, "mean_difference": 0.31, "mean_absolute_difference_as_percent_of_the_mean_size": 14.4, "mean_absolute_difference_in_changes_between_members_as_percent_of_their_mean_size": 12.3}}}, {"quantity": "the threshold at 0 K of dissociative ionisation, in eV", "methods_and_checks": ["A threshold is the least energy that an electron has to bring for the parts at rest, with no barrier or resonance calculated, and a negative one means that the step gives out energy. Single points in PySCF, in a triple-zeta basis with diffuse functions (quadruple zeta for CCSD(T)), on ωB97X-D3(BJ) structures, with a shared spin–orbit shift and, unless the value is vertical, zero-point energy. A member may never have been made. Each ion has the lowest form that any start reached. Other isomers weren't searched for, and may lie lower. The check that follows covers only the members that are marked as within it. On 16 measured thresholds of dissociative ionisation (of halomethanes, three hydrides and three carbonyls), ωB97M-V is off by a mean of 0.25 eV (2.1%), which passes the limit of 3% that was set beforehand, as do its trends."], "members": [{"member": "e⁻ + MoCp2 → MoCp⁺ + Cp + 2 e⁻", "ωB97M-V": 11.18, "PBE0-D3(BJ)": 11.1, "r²SCAN-D4": 11.06, "B2GP-PLYP-D3(BJ)": 11.33}, {"member": "e⁻ + MoCp2Br → MoCpBr⁺ + Cp + 2 e⁻", "ωB97M-V": 10.3, "PBE0-D3(BJ)": 10.03, "r²SCAN-D4": 9.91, "B2GP-PLYP-D3(BJ)": 10.47}, {"member": "e⁻ + MoCp2Br2 → MoCpBr2⁺ + Cp + 2 e⁻", "ωB97M-V": 10.01, "PBE0-D3(BJ)": 9.73, "r²SCAN-D4": 9.45, "B2GP-PLYP-D3(BJ)": 10.28}], "agreement": {"margin": 0.05, "all methods": {"on_each_member's_sign": {"agree": 3, "disagree": 0}, "on_each_pair's_order": {"agree": 3, "disagree": 0}}, "PBE0-D3(BJ) against ωB97M-V": {"on_each_member's_sign": {"agree": 3, "disagree": 0}, "on_each_pair's_order": {"agree": 3, "disagree": 0}, "mean_difference": -0.21, "mean_absolute_difference_as_percent_of_the_mean_size": 2.0, "mean_absolute_difference_in_changes_between_members_as_percent_of_their_mean_size": 17.1}, "r²SCAN-D4 against ωB97M-V": {"on_each_member's_sign": {"agree": 3, "disagree": 0}, "on_each_pair's_order": {"agree": 3, "disagree": 0}, "mean_difference": -0.357, "mean_absolute_difference_as_percent_of_the_mean_size": 3.4, "mean_absolute_difference_in_changes_between_members_as_percent_of_their_mean_size": 37.6}, "B2GP-PLYP-D3(BJ) against ωB97M-V": {"on_each_member's_sign": {"agree": 3, "disagree": 0}, "on_each_pair's_order": {"agree": 3, "disagree": 0}, "mean_difference": 0.197, "mean_absolute_difference_as_percent_of_the_mean_size": 1.9, "mean_absolute_difference_in_changes_between_members_as_percent_of_their_mean_size": 10.3}}}, {"quantity": "the threshold at 0 K of dissociative attachment, with the electron on what remains, in eV", "methods_and_checks": ["A threshold is the least energy that an electron has to bring for the parts at rest, with no barrier or resonance calculated, and a negative one means that the step gives out energy. Single points in PySCF, in a triple-zeta basis with diffuse functions (quadruple zeta for CCSD(T)), on ωB97X-D3(BJ) structures, with a shared spin–orbit shift and, unless the value is vertical, zero-point energy. A member may never have been made. Each ion has the lowest form that any start reached. Other isomers weren't searched for, and may lie lower. Thresholds of attachment aren't checked against measurements."], "members": [{"member": "e⁻ + MoCp2 → MoCp⁻ + Cp", "ωB97M-V": 4.49, "PBE0-D3(BJ)": 4.34, "r²SCAN-D4": 4.07, "B2GP-PLYP-D3(BJ)": 4.75}, {"member": "e⁻ + MoCp2Br → MoCpBr⁻ + Cp", "ωB97M-V": 2.69, "PBE0-D3(BJ)": 2.76, "r²SCAN-D4": 2.67, "B2GP-PLYP-D3(BJ)": 2.88}, {"member": "e⁻ + MoCp2Br2 → MoCpBr2⁻ + Cp", "ωB97M-V": 0.77, "PBE0-D3(BJ)": 0.82, "r²SCAN-D4": 0.67, "B2GP-PLYP-D3(BJ)": 1.39}], "agreement": {"margin": 0.05, "all methods": {"on_each_member's_sign": {"agree": 3, "disagree": 0}, "on_each_pair's_order": {"agree": 3, "disagree": 0}}, "PBE0-D3(BJ) against ωB97M-V": {"on_each_member's_sign": {"agree": 3, "disagree": 0}, "on_each_pair's_order": {"agree": 3, "disagree": 0}, "mean_difference": -0.01, "mean_absolute_difference_as_percent_of_the_mean_size": 3.4, "mean_absolute_difference_in_changes_between_members_as_percent_of_their_mean_size": 5.9}, "r²SCAN-D4 against ωB97M-V": {"on_each_member's_sign": {"agree": 3, "disagree": 0}, "on_each_pair's_order": {"agree": 3, "disagree": 0}, "mean_difference": -0.18, "mean_absolute_difference_as_percent_of_the_mean_size": 6.8, "mean_absolute_difference_in_changes_between_members_as_percent_of_their_mean_size": 10.8}, "B2GP-PLYP-D3(BJ) against ωB97M-V": {"on_each_member's_sign": {"agree": 3, "disagree": 0}, "on_each_pair's_order": {"agree": 3, "disagree": 0}, "mean_difference": 0.357, "mean_absolute_difference_as_percent_of_the_mean_size": 13.5, "mean_absolute_difference_in_changes_between_members_as_percent_of_their_mean_size": 11.6}}}]}